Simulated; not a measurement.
{"formula": "Mg4V2O9", "space_group": "P-3c1", "property": "dielectric response", "method": {"name": "r²SCAN perturbation theory, at 0 K", "program": "dft", "known_error": "In our tests against measurements, in r²SCAN, electronic permittivities under 5, in transition metals' compounds, were typically 10% off (4 crystals), and static ones under 20 were 4% off (85, mostly measured at room temperature)."}, "notes": ["The indices and the reflectance, at normal incidence, hold well below the gap and above the vibrations, and the polarisability is by Clausius and Mossotti's relation. A single permittivity is a mean over directions, and the single index and the reflectance follow from the mean electronic permittivity. The principal indices are listed lowest first, and the birefringence is their spread.", "Tensors have x along a and y in the plane of a and b, and a Born tensor is that of the atom at its site's listed position, with a row for each direction of the field. An element's sites are numbered in the structure's order.", "The listed frequencies are harmonic, at Γ and transverse, with each degenerate set given once. Stability away from Γ wasn't calculated.", "The remaining notes are on the crystal's structure and ground state.", "In our tests on thirteen oxides of pentavalent V, the gap in r²SCAN was from 13% narrower than the measured one to 30% wider, and more often wider."], "caution": "Some of these results are doubtful; see the notes after them.", "structure": {"cell": {"a": 5.027, "c": 13.582}, "sites": [["Mg", "4d", "1/3", "2/3", 0.0201], ["Mg", "4d", "1/3", "2/3", 0.3073], ["V", "4c", 0, 0, 0.1448], ["O", "6f", 0.2824, 0, 0.25], ["O", "12g", 0.0303, 0.3304, 0.9133]], "relaxed_in": "r²SCAN", "starting_structure": "a calculated one from the Alexandria database"}, "values": {"static_permittivity": 16.4, "electronic_permittivity": 4.56, "ionic_permittivity": 11.8, "refractive_index": 2.14, "principal_refractive_indices": [2.13, 2.13, 2.148], "birefringence": 0.018, "reflectance_below_the_gap": 0.131, "electronic_polarisability_Å3_per_formula_unit": 19.3, "static_permittivity_tensor": [[15.4, 0, 0], [0, 15.4, 0], [0, 0, 18.4]], "electronic_permittivity_tensor": [[4.54, 0, 0], [0, 4.54, 0], [0, 0, 4.61]], "born_charges_e": [{"site": "Mg1", "mean": 2.73, "tensor": [[2.54, 0.1, 0], [-0.1, 2.54, 0], [0, 0, 3.11]]}, {"site": "Mg2", "mean": 2.08, "tensor": [[2.49, -0.06, 0], [0.06, 2.49, 0], [0, 0, 1.25]]}, {"site": "V", "mean": 4.92, "tensor": [[4.92, 0.09, 0], [-0.09, 4.92, 0], [0, 0, 4.92]]}, {"site": "O1", "mean": -2.08, "tensor": [[-2.81, 0, 0], [0, -1.25, 0.09], [0, 0.19, -2.19]]}, {"site": "O2", "mean": -2.2, "tensor": [[-1.53, 0.84, 0.42], [0.83, -3.08, -0.84], [0.62, -1.07, -2.0]]}], "infrared_active_frequencies_cm-1": [82, 205, 229, 250, 277, 294, 311, 364, 370, 372, 395, 423, 440, 445, 459, 490, 600, 613, 629, 636, 728], "permittivity_that_each_adds": [0.03, 1.05, 0.13, 0.0, 3.64, 1.08, 1.46, 0.05, 0.03, 0.05, 0.53, 0.04, 0.38, 1.08, 0.0, 0.64, 0.13, 1.12, 0.32, 0.02, 0.07], "other_optical_frequencies_cm-1": [106, 153, 183, 221, 233, 235, 235, 255, 272, 282, 304, 314, 326, 346, 356, 375, 375, 390, 391, 401, 418, 429, 437, 463, 476, 489, 492, 500, 633, 644, 654, 657, 658, 698, 801, 808, 808], "highest_polar_longitudinal_frequency_cm-1": 823}, "ground_state": {"method": "r²SCAN", "program": "dft", "energy_above_hull_meV_per_atom": 70, "magnetic_order": "none"}, "notes_on_the_results": {"notes": ["The k-mesh may be coarse for the vibrations. It wasn't refined further, since a small error in their forces would change the static permittivity by under 4%.", "Of the 11.8 that the ions add to the mean permittivity, 3.64 comes from the vibration at 277 cm⁻¹ (kinetic energy 50% Mg, 37% O and 12% V), 1.46 from that at 311 cm⁻¹ (54% O and 40% Mg) and 1.12 from that at 613 cm⁻¹ (70% O and 28% V). The lowest vibration that adds 0.1 or more is at 205 cm⁻¹ (62% O and 28% Mg), and adds 1.05. The polar vibrations' mean frequency, weighted by what each adds and taken over inverse squares, is 312 cm⁻¹.", "The lowest optical vibration's kinetic energy is 48% V, 26% O and 26% Mg, and the highest one's 85% O and 12% V.", "The structure's symmetry forbids piezoelectricity."]}, "run_times": {"this_property": ["r²SCAN DFPT Γ-point phonons, permittivity and Born charges with their ground state (30 atoms, 54 k-points, further k-points of its own for the field's response): 56 s on 16 vCPUs (AMD EPYC)."]}}